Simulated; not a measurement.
{"formula": "CsInSiO4", "space_group": "Imm2", "property": "orbital make-up of the electronic states", "method": {"name": "r²SCAN, with Löwdin's projections of the states", "program": "our DFT code", "known_error": "In our tests on 61 crystals, our DFT code and VASP agreed within 0.05 eV on a centre and 1 point on a share nine times in ten, but another choice of orbitals often changes a share by 10 to 60% of itself, and typically moves a centre by 0.1 eV, or by 0.3 for an early metal's d and 0.7 for a metal's p."}, "notes": ["Our DFT code projects the states on free atoms' orbitals, made orthogonal by Löwdin's method, and our own script averages over energy, so counts and shares are approximate.", "A shell's centre is the mean energy of the middle 80% of its filled states, over all its element's atoms, and its marks are the means around their 10% and 90% points. Its count includes its share of the bonds, so a formally empty shell has one too.", "What a shell has below the lowest energy that is counted, as in the 2s bands of N, O and F, is left out, so its count can be short.", "Energies are from the valence-band top, and states are counted down to −12 eV, or −17 for Cs 5p and In 5s. A shell may have gaps between its marks, so its centre is a mean and needn't be a level. Weight in a distant band can pull a mark far out, and the centre too.", "The shares of the highest filled and the lowest empty state are means over any states that are degenerate with them. Those within 0.3 eV can differ, since a flatter band nearby can outweigh that state.", "The empty d shell of Cs isn't projected on, so the other atoms' shares take in part of that weight.", "These states are calculated without spin–orbit coupling, which would split Cs 5p and In 5p.", "The remaining notes are on the crystal's structure and ground state.", "The gap in r²SCAN is typically 20 to 30% too narrow, by our tests."], "caution": "Some of these results are doubtful; see the notes after them.", "structure": {"cell": {"a": 5.76, "b": 9.497, "c": 9.549}, "sites": [["Cs", "2a", 0, 0, 0], ["Cs", "2b", 0, 0.5, 0.167], ["In", "4d", 0, 0.1876, 0.4382], ["Si", "4d", 0, 0.3361, 0.7542], ["O", "2a", 0, 0, 0.5352], ["O", "2b", 0, 0.5, 0.8141], ["O", "4d", 0, 0.3427, 0.5852], ["O", "8e", 0.2285, 0.2553, 0.8131]], "relaxed_in": "r²SCAN", "starting_structure": "a calculated one, made by putting other elements into a structure from the Materials Project or the Crystallography Open Database and relaxing it with the learned potential PET-OMat"}, "values": {"filled_shells": {"Cs 5p": {"electrons_per_atom": 5.9, "centre_eV": -6.4, "lower_mark_eV": -6.7, "upper_mark_eV": -5.9}, "In 5s": {"electrons_per_atom": 0.5, "centre_eV": -4.75, "lower_mark_eV": -6.4, "upper_mark_eV": -2.4}, "In 5p": {"electrons_per_atom": 0.8, "centre_eV": -3.01, "lower_mark_eV": -6.4, "upper_mark_eV": -1.1}, "Si 3p": {"electrons_per_atom": 0.9, "centre_eV": -3.68, "lower_mark_eV": -6.2, "upper_mark_eV": -1.7}, "O 2p": {"electrons_per_atom": 5.1, "centre_eV": -1.93, "lower_mark_eV": -5.1, "upper_mark_eV": -0.3}}, "shares_within_0.3_eV_of_the_valence_band_top_percent": {"O 2p": 97, "the rest": 3}, "shares_within_0.3_eV_of_the_conduction_band_bottom_percent": {"In 5s": 23, "O 2p": 14, "In 5p": 4, "the rest": 58}, "shares_of_the_highest_filled_state_percent": {"O 2p": 99, "the rest": 1}, "shares_of_the_lowest_empty_state_percent": {"In 5s": 21, "O 2p": 12, "In 5p": 4, "the rest": 63}}, "ground_state": {"method": "r²SCAN", "program": "our DFT code", "energy_above_hull_meV_per_atom": 51, "magnetic_order": "none"}, "notes_on_the_results": {"notes": ["The highest energy at which Cs 5p holds most of the states is −6.16 eV, with no empty range between that and the next filled states.", "The rest of the states lies in shells that aren't named, such as most elements' outer s, or in no orbital, as between the atoms. At the conduction-band bottom it is so large that the named shells are a poor description. Most metals' empty p shells aren't projected on, so their neighbours' counts and shares take in part of that weight."]}, "run_times": {"this_property": ["Our DFT code, r²SCAN single point with density of states (14 atoms, 5×5×5 k-mesh, 11×11×11 k-mesh for the density of states): 69 s on 16 vCPUs (Intel Xeon)."]}}